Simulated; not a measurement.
{"formula": "RbB3N2H12", "space_group": "P2_1/c", "property": "refractive index and optical absorption", "method": {"name": "r²SCAN by independent particles, moved to HSE06's gap, without excitons, local fields, phonons or spin–orbit coupling", "program": "dft", "known_error": "In our tests on 54 crystals with direct gaps over 1.2 eV, it missed the refractive index measured below the gap by 3% on average, while Abbe numbers were about a quarter too high, and absorption near the edge was often only half the measured."}, "notes": ["The onsets share the error of HSE06's gap. In our tests on 19 crystals other than halides to which it gave over 6 eV, HSE06 missed the measured gap, mostly an edge of absorption, by 0.65 eV on average, and was usually too narrow.", "Coordinates of k are in the reciprocal axes of the conventional cell.", "The remaining notes are on the crystal's structure and ground state.", "The gap in r²SCAN is typically 20 to 30% too narrow, by our tests."], "structure": {"cell": {"a": 7.462, "b": 4.741, "c": 19.362, "beta": 96.93}, "sites": [["Rb", "4e", 0.0218, 0.1344, 0.1306], ["B", "4e", 0.2495, 0.1423, 0.3088], ["B", "4e", 0.2825, 0.6408, 0.5123], ["B", "4e", 0.398, 0.7051, 0.142], ["N", "4e", 0.427, 0.693, 0.0637], ["N", "4e", 0.4507, 0.0262, 0.3141], ["H", "4e", 0.1334, 0.7406, 0.5164], ["H", "4e", 0.1495, -0.0186, 0.2731], ["H", "4e", 0.2458, 0.1233, 0.7825], ["H", "4e", 0.2051, 0.3463, 0.8674], ["H", "4e", 0.2497, 0.6102, 0.149], ["H", "4e", 0.3212, 0.6639, 0.4529], ["H", "4e", 0.2859, 0.1083, 0.0292], ["H", "4e", 0.4094, 0.5504, 0.6618], ["H", "4e", 0.4265, 0.4869, 0.0487], ["H", "4e", 0.4541, 0.6752, 0.8329], ["H", "4e", 0.4477, 0.2316, 0.9423], ["H", "4e", 0.4852, 0.0034, 0.265]], "relaxed_in": "r²SCAN", "starting_structure": "a measured one from the Crystallography Open Database"}, "values": {"refractive_index_at_long_wavelengths": 1.55, "electronic_permittivity": 2.4, "refractive_index_at_589_nm": 1.56, "refractive_index_at_589_nm_by_polarisation": {"at 36° from a": 1.55, "at 29° from c": 1.57, "along b": 1.57}, "birefringence_at_long_wavelengths": 0.019, "birefringence_at_589_nm": 0.021, "abbe_number": 57, "onset_of_direct_absorption_at_1_per_μm_eV": 7.61, "onset_above_band_gap_eV": 0.1, "onset_of_direct_absorption_at_10_per_μm_eV": 7.94, "direct_absorption_at_589_nm_per_μm": 0, "efficiency_of_an_ideal_solar_cell_0.5_μm_thick_by_direct_absorption_percent": 0.0}, "ground_state": {"method": "r²SCAN", "program": "dft", "energy_above_hull_meV_per_atom": 44, "magnetic_order": "none"}, "notes_on_the_results": {"notes": ["Every transition is moved up by 0.89 eV, which makes the least direct gap 7.54 eV, as in HSE06. The band gap in HSE06 is 7.51 eV, and without phonons nothing is absorbed between the two.", "The transition across r²SCAN's least direct gap, at the zone-boundary point k = (0.5, 0, 0), is forbidden or nearly so: its Kane energy 2|p|²/m is under 0.01 eV. The first transition at that point whose mean Kane energy is 1 eV or more lies 0.54 eV higher.", "The polarisations' onsets lie close together: their spread, from where one reaches 1 per μm to where all do, is 0.03 eV.", "Up to 15 eV, the mean ε₂, smoothed, has peaks of 2.5 at 8.7 eV and 2.9 at 9.4 eV."]}, "run_times": {"this_property": ["HSE06 single point with band energies (72 atoms, 12 k-points, bands at 9 k-points): 42 s on 32 vCPUs (AMD EPYC).", "r²SCAN single point with independent-particle optics, 2 runs (72 atoms, 24 k-points): 17 s (1 k-point for the optics, 131 empty bands) and 4.9 min (189 empty bands) on 16 vCPUs (AMD EPYC).", "Together these used 1.8 vCPU-hours."]}}